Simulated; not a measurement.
{"formula": "MgTi2O5", "space_group": "Cmcm", "property": "spin–orbit splittings at the band edges", "method": {"name": "r²SCAN with spin–orbit coupling", "program": "dft", "known_error": "In our tests on 11 semiconductors with no atom heavier than tellurium, r²SCAN's split-off energies were typically 5% under the measured ones (in Carrier and Wei, arXiv:cond-mat/0403409), while its gaps are usually too narrow, and its spin splittings have had only one test against measurement (Sakano et al., arXiv:1205.3005)."}, "notes": ["The bands, and so the gap, were made self-consistent with spin–orbit coupling, with no atom moved.", "The crystal has an inversion, which with time reversal keeps every level twofold, so no band's spins are split.", "Coordinates of k are in the reciprocal axes of the conventional cell.", "The remaining notes are on the crystal's structure and ground state.", "A crystal with this formula and space group has been made, but this one began from another, predicted structure, and needn't have the same arrangement of atoms.", "In a wide-gap oxide of Ti, V, Nb, Ta, Mo or W, the gap in r²SCAN is typically 0 to 15% below the measured edge of absorption, by our tests."], "caution": "The crystal's structure or ground state is in some doubt; see the notes after the results.", "values": {"r²SCAN_gap_without_the_coupling_eV": 3.2, "r²SCAN_gap_with_the_coupling_eV": 3.2, "valence_top_at": "Γ", "conduction_bottom_at": "zone-boundary point k = (0, 1, 0)", "valence_spin_splitting_meV": 0, "valence_spin_splitting_coefficient_α_eV_Å": 0, "conduction_spin_splitting_meV": 0, "conduction_spin_splitting_coefficient_α_eV_Å": 0}, "measured": ["Measured: band gap 3.4 eV (pseudobrookite)."], "structure": {"cell": {"a": 3.702, "b": 9.998, "c": 11.325}, "sites": [["Mg", "4c", 0, 0.1035, 0.25], ["Ti", "8f", 0, 0.2025, 0.5983], ["O", "4c", 0, 0.7002, 0.25], ["O", "8f", 0, 0.0387, 0.6285], ["O", "8f", 0, 0.2383, 0.0773]], "relaxed_in": "r²SCAN", "starting_structure": "a calculated one from the Materials Project"}, "ground_state": {"method": "r²SCAN", "program": "dft", "energy_above_hull_meV_per_atom": 105, "magnetic_order": "none"}, "notes_on_the_results": {"notes": ["Without the coupling, neither edge is a threefold level that lies clear of the other bands, so no split-off energy is given.", "The remaining notes are on the crystal's structure and ground state.", "The crystal lies 105 meV per atom above another structure of this formula, one from the Materials Project in space group Cmcm too but with its atoms arranged differently."]}, "run_times": {"this_property": ["r²SCAN+SOC single point with band energies (16 atoms, 48 k-points, with a search for the band edges over many further k-points): 9 s on 16 vCPUs (AMD EPYC)."]}}